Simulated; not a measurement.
{"formula": "Cr2RhN", "space_group": "R3m", "property": "magnetic ground state among collinear orders", "method": {"name": "r²SCAN", "program": "dft", "known_error": "On metals of V to Ni other than oxides and halides in our tests, it told rightly whether a magnet has a net moment or is an antiferromagnet in 82 of 96, made strong magnets' net moments 14% too large on average, and gave moments to 13 of 22 that have no magnetic order. Its competing phases and elements may have used any of our builds. Put on one zero, their energies agreed within 0.13 meV per atom in nine of ten, but about one magnetic run in fifty ended in another state."}, "notes": ["The moments are spins alone, and a site's is that within a sphere whose radius is about 0.4 of its atom's shortest bond.", "A label such as Cr1 counts that element's sites, in the structure's order.", "Plain r²SCAN's moments in the antiferromagnetic metals that we tested were about right where the measured ones are large, but 1 to 2 μB too high where those are about 2 μB or less. Plain r²SCAN also gives moments, small or large, to many metals that have no magnetic order."], "caution": "Some of these results are doubtful; see the notes after them.", "structure": {"cell": {"a": 2.777, "c": 20.029}, "sites": [["Cr", "3a", 0, 0, 0], ["Cr", "3a", 0, 0, 0.2119], ["Rh", "3a", 0, 0, 0.4397], ["N", "3a", 0, 0, 0.6047]], "relaxed_in": "r²SCAN", "starting_structure": "a calculated one from the Alexandria database"}, "values": {"magnetic_order": "antiferromagnetic", "kind_of_order_is_decided_in_this_method": true, "net_moment_μB_per_formula_unit": 0.0, "site_moments_μB": {"Cr1": [2.25, -2.25], "Cr2": [1.98, -1.98], "Rh": [0.06, -0.06], "N": [0.03, -0.03]}, "list_of_orders": [{"order": "the ground state's order (spins opposed in 2/3 of the Cr1–Cr1 pairs at 2.78 Å, 1/3 of the Cr1–Cr2 pairs at 2.91 Å, 2/3 at 4.02 Å and all at 4.24 Å)", "energy_meV_per_magnetic_atom": -319}, {"order": "spins opposed in 2/3 of the Cr1–Cr1 pairs at 2.78 Å, 1/3 of the Cr1–Cr2 pairs at 2.91 Å, all at 4.02 Å and all at 4.24 Å", "energy_meV_per_magnetic_atom": -315}, {"order": "spins opposed in 2/3 of the Cr1–Cr1 pairs at 2.78 Å, 1/3 of the Cr1–Cr2 pairs at 2.91 Å, all at 4.02 Å and none at 4.24 Å", "energy_meV_per_magnetic_atom": -278}, {"order": "parallel spins", "energy_meV_per_magnetic_atom": 0}]}, "ground_state": {"method": "r²SCAN", "program": "dft", "energy_above_hull_meV_per_atom": 112}, "notes_on_the_results": {"notes": ["By their coarse meshes of k-points, the list's energies can be several meV off.", "Spins are opposed in 2/3 of the Cr1–Cr1 pairs at 2.78 Å and in 2/3 of the Cr2–Cr2 pairs at 2.78 Å. The pairs that N bridges at over 140° are Cr–N–Cr at 4.02 Å (179°), 2/3 opposed.", "This is the lowest state found from 27 collinear starts. The list's distances and energies, per Cr, are from rougher runs with fewer k-points, on one structure close to the final one. With the two compared states relaxed and with the full k-points, this state lies 234 meV per Cr below parallel spins. The list leaves out further states, from −253 up.", "By our own fit to the orders' energies, the Cr1–Cr1 pairs at 2.78 Å favour opposed spins, yet this order has 1/3 of them parallel. So a non-collinear order, which this search leaves out, may be lower.", "In its magnetic order, a distortion strains the crystal by up to 0.7% and shifts atoms by up to 0.08 Å, which is averaged out in the structure that is given. Before that averaging, Cr1 has 3 N (1 at 2.01, 1 at 2.02 and 1 at 2.06 Å)."]}}